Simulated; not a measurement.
{"formula": "KSb2(PO4)(SO4)2", "space_group": "P-1", "property": "relaxed structure and formation energy", "method": {"name": "r²SCAN", "program": "dft", "known_error": "On oxides and halides in our tests, it missed measured formation enthalpies by 0.07 eV per atom and volumes by 1% on average. Its competing phases and elements may have used one too. Put on one zero, their energies agreed within 0.13 meV per atom in nine of ten, but about one magnetic run in fifty ended in another state."}, "notes": ["A learned potential took the relaxation's first steps, and DFT finished it. No distortion of lower symmetry was looked for, except any that an order of spins or orbitals brings, so the crystal may be unstable against one.", "The values with spin–orbit coupling rest on a further run, with no atom moved. All the others leave it out.", "The hull is built from a list of measured and predicted phases of these elements, in the same method. Most of those were relaxed by a learned potential and then loosely by DFT, which in a few left the potential's cell as it was.", "A label such as Sb1 counts that element's sites, in the structure's order.", "Our list of phases has no other structure of this formula, so none was compared.", "The gap in r²SCAN is typically 20 to 30% too narrow, by our tests."], "values": {"formation_energy_eV_per_atom": -1.756, "energy_above_hull_meV_per_atom": 0, "cohesive_energy_eV_per_atom": 4.5, "band_gap_eV": 4.77, "gap_is_direct": false, "least_direct_gap_eV": 4.82, "density_g_per_cm3": 3.68, "volume_Å3_per_atom": 14.28, "magnetic_order": "none", "formation_energy_with_spin_orbit_eV_per_atom": -1.751, "band_gap_with_spin_orbit_eV": 4.7, "least_direct_gap_with_spin_orbit_eV": 4.75, "dimensions_of_bonding": 3, "is_polar": false, "nearest_neighbours_Å": {"S–O": 1.45, "P–O": 1.52, "Sb–O": 2.02, "K–O": 2.81}, "neighbours": {"K": "11 O at 2.81 to 3.49 Å [1 more O at 3.87 Å]", "Sb1": "6 O (3 at 2.02 to 2.05 and 3 at 2.51 to 2.81 Å) [SbO₃ trigonal pyramid; 1 more O at 3.07 Å]", "Sb2": "6 O (5 at 2.02 to 2.45 and 1 at 2.84 Å) [4 more O at 3.27 to 3.36 Å]", "P": "4 O (1 at 1.52 and 3 at 1.54 Å)", "S1 and S2": "4 O at 1.45 to 1.55 Å", "O1 and O11": "1 S at 1.50 to 1.55 Å, 1 Sb at 2.14 to 2.30 Å (S–O–Sb 112 to 123°) and 2 K at 2.95 to 3.17 Å", "O2, O4 and O12": "1 P at 1.54 Å, 1 Sb at 2.02 to 2.03 Å (P–O–Sb 138 to 143°) and 1 K at 2.85 to 3.16 Å", "O3 and O10": "1 S at 1.47 to 1.50 Å and 1 Sb at 2.20 to 2.45 Å (S–O–Sb 128 to 136°)", "O5": "1 S at 1.48 Å and 2 Sb at 2.81 Å", "O6": "1 S at 1.46 Å, 1 Sb at 2.84 Å (S–O–Sb 85°) and 1 K at 3.49 Å", "O7": "1 P at 1.52 Å and 1 Sb at 2.05 Å (P–O–Sb 160°)", "O8": "1 S at 1.45 Å and 2 K at 2.81 and 2.93 Å", "O9": "1 S at 1.48 Å, 1 Sb at 2.51 Å (S–O–Sb 113°) and 1 K at 2.87 Å"}, "shortest_distances_of_other_pairs_Å": {"Sb–S": 3.07, "K–S": 3.53, "K–P": 3.67, "K–Sb": 3.95}, "lowest_mixture_of_other_formulas": [{"formula": "KSb(SO4)2", "space_group": "P2_1/c", "share_of_atoms": 0.667, "formation_energy_eV_per_atom": -1.614, "structure_is_from": "the Materials Project"}, {"formula": "SbPO4", "space_group": "P2_1/m", "share_of_atoms": 0.333, "formation_energy_eV_per_atom": -2.025, "structure_is_from": "the Materials Project"}], "energy_above_that_mixture_meV_per_atom": -5}, "structure": {"cell": {"a": 5.175, "b": 7.951, "c": 12.629, "alpha": 82.52, "beta": 87.62, "gamma": 86.72}, "sites": [["K", "2i", 0.2266, 0.3402, 0.1492], ["Sb", "2i", 0.2799, 0.2332, 0.4622], ["Sb", "2i", 0.3121, 0.1968, 0.8324], ["P", "2i", 0.2336, 0.5347, 0.6429], ["S", "2i", 0.2027, 0.8882, 0.3399], ["S", "2i", 0.2395, 0.7791, 0.0188], ["O", "2i", -0.0018, 0.6904, 0.0577], ["O", "2i", 0.0137, 0.3478, 0.36], ["O", "2i", 0.0715, 0.1074, 0.6877], ["O", "2i", 0.2102, 0.4263, 0.7529], ["O", "2i", 0.2224, 0.8321, 0.4557], ["O", "2i", 0.243, 0.9445, 0.0569], ["O", "2i", 0.2493, 0.4357, 0.5476], ["O", "2i", 0.2708, 0.7799, 0.9042], ["O", "2i", 0.3135, 0.0559, 0.3112], ["O", "2i", 0.3543, 0.7611, 0.2803], ["O", "2i", 0.4643, 0.667, 0.072], ["O", "2i", 0.475, 0.6385, 0.6444]], "relaxed_in": "r²SCAN", "before_relaxation": {"source": "a calculated one from the Materials Project", "space_group": "P-1", "cell": {"a": 5.231, "b": 8.158, "c": 12.871, "alpha": 82.32, "beta": 87.87, "gamma": 86.74}, "sites": [["K", "2i", 0.2271, 0.3382, 0.1493], ["Sb", "2i", 0.2803, 0.2368, 0.4631], ["Sb", "2i", 0.3137, 0.1974, 0.83], ["P", "2i", 0.2344, 0.5325, 0.6421], ["S", "2i", 0.2064, 0.891, 0.3399], ["S", "2i", 0.241, 0.7843, 0.0204], ["O", "2i", 0.0029, 0.6964, 0.0606], ["O", "2i", 0.0125, 0.3523, 0.3612], ["O", "2i", 0.0682, 0.1075, 0.6855], ["O", "2i", 0.2141, 0.4272, 0.7517], ["O", "2i", 0.2351, 0.8336, 0.4539], ["O", "2i", 0.2473, 0.947, 0.057], ["O", "2i", 0.2497, 0.4338, 0.5487], ["O", "2i", 0.2693, 0.7845, 0.9072], ["O", "2i", 0.3128, 0.0568, 0.3114], ["O", "2i", 0.354, 0.7671, 0.2791], ["O", "2i", 0.4675, 0.673, 0.0722], ["O", "2i", 0.4749, 0.6357, 0.6425]]}}, "notes_on_the_results": {"notes": ["Through its 6 O, Sb1 shares corners with 2 Sb (Sb–O–Sb 134°), 3 P and 3 S. Through its 6 O, Sb2 shares an edge with 1 S, and corners with 1 P and 3 S. Through its 4 O, P shares corners with 4 Sb. Through its 4 O, S1 shares corners with 5 Sb. Through its 4 O, S2 shares an edge with 1 Sb, and a corner with 1 Sb. That count leaves out K.", "The formation energy is relative to bcc K, rhombohedral Sb, black P (measured enthalpies usually start from red P or else from white P, which lies higher), orthorhombic S₈ and O₂ molecules.", "The relaxed crystal is itself among the listed phases, one from the Materials Project, and the Materials Project or the COD lists a sample in its space group.", "No moments survive from a start with parallel spins.", "The band gap is indirect, from the zone-boundary point k = (0.5, 0.5, 0.5) to the zone-boundary point k = (0.5, 0, 0.5). The least direct gap lies at a point near k = (0.46, 0.23, −0.39). Here k is in the reciprocal axes of the conventional cell."]}, "run_times": {"relaxation_and_ground_state": ["The learned potential PET-MAD, first guess at the structure, which DFT may not use (36 atoms): 15 s on 4 vCPUs (AMD EPYC).", "r²SCAN single point, 2 runs (36 atoms): 17 s (24 k-points, spin-polarised) and 31 s (84 k-points) on 16 vCPUs (AMD EPYC).", "r²SCAN single point (36 atoms, 12 k-points): 22 s on 4 vCPUs (AMD EPYC).", "r²SCAN relaxation (36 atoms, 24 k-points, 9 steps): 28 s on 16 vCPUs (AMD EPYC).", "r²SCAN single point with band energies, 3 runs (36 atoms, 24 k-points): from 22 s (bands at 45 k-points) to 35 s (bands at 110 k-points) on 16 vCPUs (AMD EPYC), summing to 89 s.", "r²SCAN+SOC single point with band energies (36 atoms, 12 k-points, bands at 15 k-points): 38 s on 16 vCPUs (AMD EPYC).", "Together these used 57 vCPU-minutes."]}}